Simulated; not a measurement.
{"property": "formation energy and charge levels of a defect in a 2D semiconductor or insulator", "host": "monolayer MoS₂ (2H) under 2% biaxial compression", "formula": "MoS2", "defect": "an adatom of C", "symbol": "C_ad", "series": ["Adatoms on monolayer MoS₂ under 2% biaxial compression, with what is put in changing", "C_ad in monolayer MoS₂, with the biaxial strain changing"], "method": "Plane-wave PAW DFT in our DFT code, on a free-standing monolayer that repeats only in its plane, with no symmetry and no vibrations. r²SCAN+rVV10 made 110 rough relaxations in a cell of 48 sites at one k-point, from different sites, remade bonds, random moves and net spins, and from the lowest neutral shapes among 120 relaxations in a learned potential. The search had no starts from the learned potential PET-MAD. In 3,051 other cases its starts gave a neutral form over 0.1 eV (4% of a typical gap) below the other first starts' in 1.0%, and such a form of another defect in 2.4%. That test covered only neutral states. r²SCAN+rVV10 relaxed the lowest few at each charge in the main cell of 108 sites at Γ, and HSE06, which has no dispersion here, relaxed the lowest few of those, and each charge's shape at the next. r²SCAN+rVV10 also tried HSE06's lowest. rev-vdW-DF2 relaxed only r²SCAN+rVV10's lowest, or failing that HSE06's. Each of these three functionals has its own lattice, which is strained and held. Forces were brought under 0.025 eV/Å. The charges from −2 to +2 were tried. The screened hybrid is a single point on HSE06's structure. It is r²SCAN with a share of exact exchange that follows the sheet's calculated screening, from 6% at short range to 100% at long range. Spin–orbit coupling is only in the values that name it, which are single points with any moment along the normal. Each listed charge's lowest state in the main cell was tested by our DFT code's search for lower electronic states. A charged cell is corrected to a lone defect by our own form of the dielectric-slab correction (after Komsa and others, Phys. Rev. X 4, 031044), with r²SCAN+rVV10's static polarisabilities and the far atoms' potentials.", "lab_check_and_known_error": "This kind missed its lab check for levels, sites and ionisation energies, and passed it for the type of doping. The levels were measured by tunnelling in Mo and W dichalcogenides on substrates, while these sheets are free, and are themselves uncertain by 0.1 to 0.35 eV. With spin–orbit shifts added, HSE06's one-electron levels missed 21 measured depths by 0.30 eV on average (14% of the gap, against a mark of 10%), mostly by being shallower, and ordered 87% of clearly different pairs rightly. Its charge transition levels missed 12 by 0.29 eV (15%), the screened hybrid's by 0.27 (14%), and both ordered only 55% rightly. HSE06 had the measured type of doping in 24 of 26 cases, and the site, shape or spin in 10 of 14, some of them measured on thicker crystals, and two hosts' ionisation energies missed by 3% on average. Before doubtful measurements were set aside those were 25 of 29, 10 of 15 and, for three hosts, 6%. No formation energy was checked against a measurement. In r²SCAN+rVV10, and mostly in Mo and W dichalcogenides, a cell about twice as large moved formation energies and levels by 0.02 eV on average (under 1% of the mean energy or gap), though a shallow carrier's can move by 0.2. In that functional VASP repeated 49 formation energies to 0.02 eV on average (0.7% of their mean size), and 99 levels to under 0.01 eV (0.3% of the gap). In 59 cases from across this kind, a search with three times the starts found an HSE06 state that was over 0.1 eV lower (4% of a typical gap) at 10 of 195 charges, by up to 0.85 eV, though at none in a Mo or W dichalcogenide.", "definitions": "A defect counts as named while its guests stay near their sites and no other atom leaves its own by most of a bond. Other defects of the same atoms, such as swaps, weren't searched in full. Charge transition levels are thermodynamic, between the lowest shapes and spins found at each charge, and include the weakly screened energy of charging a sheet in vacuum. Of the band gaps, only the screened hybrid's and G₀W₀'s have that energy too, so a level just beyond another method's edge (a negative depth) can be inside a free sheet's gap. The screened hybrid's depths can be a few tenths of an eV too large, as its gap is mostly wider than G₀W₀'s and lacks spin–orbit coupling. A substrate or a dielectric would narrow the gap, and make donors and acceptors shallower. A carrier spreads over the cell if its mean weight on the outer half of the atoms is over 60% of that on all. A charge that is only such a carrier isn't counted, and a method that doesn't hold a charge has no value for its levels. A defect that is positive at mid-gap acts as a donor, and one that is negative as an acceptor, while a neutral one may still be a deep trap. There two charges are given where a level lies within 0.1 eV, and a neutral defect's spread carrier counts as given up. The screening length is 2π times the in-plane polarisability. One-electron levels are Kohn–Sham eigenvalues above that method's valence band, aligned by the far atoms with no charge correction. They're among the ten bands on either side of the last filled one, less those that spread over the cell. Without spin or spin–orbit coupling each holds two electrons. HSE06's solid reservoirs have r²SCAN+rVV10's cells, which are scaled to its own minimum unless they hold layers, chains or molecules. In a limit that is rich in one of the host's elements, the monolayer sets the other's, and no further compound is considered. A method in which the monolayer is unstable against its elements has no such limits. Heights count from the bent sheet, and nearest atoms are in Å from the defect's middle, with z along the normal. Moments are Hirshfeld's. A small v is a vacancy.", "notes": ["In HSE06 and r²SCAN+rVV10 neutral C_ad is metastable, since the same atoms are lower as another defect, which is described at the end. No barrier between them was calculated, and no other neutral value is of that form.", "In HSE06 the level to the charge -2 lies well inside the conduction band, and isn't listed."], "host_values": {"lattice_constants_Å": {"HSE06": [3.087], "r²SCAN+rVV10": [3.109], "rev-vdW-DF2": [3.107]}, "bonds_in_HSE06_Å": {"Mo–S": [2.37]}, "band_gap_eV": {"HSE06": 2.5, "screened hybrid": 3.01, "r²SCAN+rVV10": 2.03, "rev-vdW-DF2": 1.81, "r²SCAN+rVV10 with spin–orbit coupling": 1.92}, "valence_band_from_the_vacuum_eV": {"HSE06": -6.28, "screened hybrid": -6.58, "r²SCAN+rVV10": -6.1, "rev-vdW-DF2": -6.07, "r²SCAN+rVV10 with spin–orbit coupling": -6.03}, "static_screening_length_in_r²SCAN+rVV10_Å": 41.1, "formation_energy_eV_per_formula_unit": {"HSE06": -2.88, "r²SCAN+rVV10": -2.73, "rev-vdW-DF2": -2.64}}, "formation_energy_when_neutral_eV": {"caution": "Some of these results are doubtful; see the notes after them.", "from graphite": {"HSE06": 5.32, "r²SCAN+rVV10": 5.34, "rev-vdW-DF2": 5.29}, "notes_on_the_results": {"caution": ["At the charge 0 the same atoms were 1.9 eV lower as another defect, in HSE06, which isn't counted."]}}, "energy_released_as_the_free_neutral_atom_joins_the_sheet_eV": {"HSE06": 2.37, "r²SCAN+rVV10": 2.37, "rev-vdW-DF2": 2.52}, "charge_with_the_Fermi_level_at_mid_gap": {"HSE06": "0", "screened hybrid": "0", "r²SCAN+rVV10": "0", "rev-vdW-DF2": "0"}, "charges_stable_within_the_gap": {"HSE06": [1, 0, -1], "screened hybrid": [2, 1, 0, -1]}, "charge_transition_levels": [{"transition": "(+2/+1)", "caution": "Some of these results are doubtful; see the notes after them.", "from_the_vacuum_eV": {"HSE06": -6.44, "screened hybrid": -6.41, "r²SCAN+rVV10": -6.38, "rev-vdW-DF2": -6.36, "r²SCAN+rVV10 with spin–orbit coupling": -6.38}, "above_the_valence_band_eV": {"HSE06": -0.15, "screened hybrid": 0.17, "r²SCAN+rVV10": -0.28, "rev-vdW-DF2": -0.3, "r²SCAN+rVV10 with spin–orbit coupling": -0.35}, "below_the_conduction_band_eV": {"HSE06": 2.65, "screened hybrid": 2.85, "r²SCAN+rVV10": 2.31, "rev-vdW-DF2": 2.11, "r²SCAN+rVV10 with spin–orbit coupling": 2.28}, "notes_on_the_results": {"caution": ["At the charge +1 the same atoms were 1.3 eV lower as another defect, in r²SCAN+rVV10's rough search, which isn't counted."]}}, {"transition": "(+1/0)", "caution": "Some of these results are doubtful; see the notes after them.", "from_the_vacuum_eV": {"HSE06": -5.44, "screened hybrid": -5.45, "r²SCAN+rVV10": -5.46, "rev-vdW-DF2": -5.42, "r²SCAN+rVV10 with spin–orbit coupling": -5.46}, "above_the_valence_band_eV": {"HSE06": 0.84, "screened hybrid": 1.12, "r²SCAN+rVV10": 0.64, "rev-vdW-DF2": 0.65, "r²SCAN+rVV10 with spin–orbit coupling": 0.57}, "below_the_conduction_band_eV": {"HSE06": 1.66, "screened hybrid": 1.89, "r²SCAN+rVV10": 1.38, "rev-vdW-DF2": 1.16, "r²SCAN+rVV10 with spin–orbit coupling": 1.35}, "notes_on_the_results": {"caution": ["At the charge +1 the same atoms were 1.3 eV lower as another defect, in r²SCAN+rVV10's rough search, which isn't counted. At the charge 0 the same atoms were 1.9 eV lower as another defect, in HSE06, which isn't counted."]}}, {"transition": "(0/-1)", "caution": "Some of these results are doubtful; see the notes after them.", "from_the_vacuum_eV": {"HSE06": -3.95, "screened hybrid": -3.98, "r²SCAN+rVV10": -4.05, "rev-vdW-DF2": -4.26, "r²SCAN+rVV10 with spin–orbit coupling": -4.06}, "above_the_valence_band_eV": {"HSE06": 2.34, "screened hybrid": 2.59, "r²SCAN+rVV10": 2.05, "rev-vdW-DF2": 1.8, "r²SCAN+rVV10 with spin–orbit coupling": 1.97}, "below_the_conduction_band_eV": {"HSE06": 0.16, "screened hybrid": 0.42, "r²SCAN+rVV10": -0.02, "rev-vdW-DF2": 0.01, "r²SCAN+rVV10 with spin–orbit coupling": -0.05}, "notes_on_the_results": {"caution": ["At the charge 0 the same atoms were 1.9 eV lower as another defect, in HSE06, which isn't counted. At the charge -1 the same atoms were 3.1 eV lower as another defect, in r²SCAN+rVV10's rough search, which isn't counted."]}}], "agreement_of_the_methods": "HSE06, r²SCAN+rVV10 and rev-vdW-DF2 agree on the sign of the formation energy from the elements, and span 0.05 eV, or 1% of the largest. HSE06, screened hybrid, r²SCAN+rVV10 and rev-vdW-DF2 agree on its charge at mid-gap. From the vacuum, the 4 functionals' (+2/+1) levels span 0.08 eV, or 3% of HSE06's gap. From the vacuum, the 4 functionals' (+1/0) levels span 0.04 eV, or 2% of HSE06's gap. From the vacuum, the 4 functionals' (0/-1) levels span 0.31 eV, or 12% of HSE06's gap.", "states": [{"charge": 2, "method": "HSE06", "net_spin_μB": 0, "structure": "One C lies 0.29 Å beyond the sheet's outer plane of atoms, in line with a site of Mo along the normal, with 3 S at 1.78 Å and 1 Mo at 2.04 Å.", "Bader_charges_e": ["C -0.60"], "one_electron_levels_in_the_gap_eV": {"HSE06": ["1.39 (×2): empty, 61% on Mo, 36% on S", "2.06 (×2): empty, 54% on Mo, 43% on S"], "r²SCAN+rVV10 with spin–orbit coupling": ["0.88 (×4): empty", "1.50 (×4): empty", "1.86 (×2): empty"]}, "charge_correction_eV": 3.18, "nearest_atoms": ["C 0.00 0.00 1.87", "S 0.00 1.77 1.74", "S 1.54 -0.89 1.74", "S -1.54 -0.89 1.74", "Mo 0.00 0.00 -0.17", "Mo 1.50 -2.67 0.00", "Mo -1.56 2.64 0.00", "Mo 3.06 0.03 0.00", "Mo 1.56 2.64 0.00", "Mo -3.06 0.03 0.00", "Mo -1.50 -2.67 0.00", "S 3.12 1.80 1.58", "S 0.00 -3.60 1.58", "S -3.12 1.80 1.58"]}, {"charge": 1, "method": "HSE06", "net_spin_μB": 1, "structure": "One C lies 0.12 Å beyond the sheet's outer plane of atoms, in line with a site of Mo along the normal, with 3 S at 1.76 (×2) and 1.79 Å and 1 Mo at 2.03 Å.", "largest_moments_μB": ["Mo 0.67"], "Bader_charges_e": ["C -0.63"], "one_electron_levels_in_the_gap_eV": {"HSE06": ["0.47: up, filled, 62% on Mo, 36% on S", "1.60: up, empty, 60% on Mo, 36% on S", "2.24 (×2): up, empty, 54% on Mo, 44% on S", "1.77: down, empty, 61% on Mo, 36% on S", "1.96: down, empty, 62% on Mo, 36% on S", "2.27 (×2): down, empty, 54% on Mo, 46% on S"], "r²SCAN+rVV10 with spin–orbit coupling": ["0.62: filled", "1.07: empty", "1.26: empty", "1.39: empty", "1.65: empty", "1.69 (×2): empty", "1.72: empty"]}, "charge_correction_eV": 0.8, "nearest_atoms": ["C 0.00 0.00 1.65", "S -0.06 1.76 1.77", "S 1.49 -0.93 1.76", "S -1.55 -0.90 1.61", "Mo -0.08 -0.05 -0.38", "Mo 1.47 2.61 -0.02", "Mo 3.00 -0.03 -0.02", "Mo -1.60 2.60 -0.02", "Mo 1.45 -2.69 -0.02", "S 3.03 1.75 1.55", "Mo -3.14 0.00 -0.06", "Mo -1.57 -2.72 -0.06", "S -3.17 1.75 1.54", "S -0.07 -3.62 1.54"]}, {"charge": 0, "method": "HSE06", "net_spin_μB": 2, "structure": "One C lies 0.01 Å beyond the sheet's outer plane of atoms, in line with a site of Mo along the normal, with 3 S at 1.77 Å and 1 Mo at 2.05 Å. Of the host's atoms, these have drawn apart: Mo–S from 2.37 to 2.85 Å (×3).", "largest_moments_μB": ["Mo 1.25", "S 0.05", "S 0.05", "S 0.05"], "Bader_charges_e": ["C -0.62"], "one_electron_levels_in_the_gap_eV": {"HSE06": ["0.78 (×2): up, filled, 62% on Mo, 36% on S", "2.37 (×2): up, empty, 53% on Mo, 46% on S", "2.23 (×2): down, empty, 60% on Mo, 38% on S"], "r²SCAN+rVV10 with spin–orbit coupling": ["0.84 (×2): filled", "1.66: empty", "1.70: empty", "1.79: empty", "1.83: empty"]}, "nearest_atoms": ["C 0.00 0.00 1.49", "S 0.00 1.76 1.68", "S 1.52 -0.88 1.68", "S -1.52 -0.88 1.68", "Mo 0.00 0.00 -0.56", "Mo -3.07 0.00 -0.07", "Mo -1.53 -2.66 -0.07", "Mo -1.54 2.66 -0.07", "Mo 1.53 -2.66 -0.07", "Mo 3.07 0.00 -0.07", "Mo 1.54 2.66 -0.07", "S 3.08 1.78 1.51", "S -3.08 1.78 1.51", "S 0.00 -3.55 1.51"]}, {"charge": -1, "method": "HSE06", "net_spin_μB": 1, "structure": "One C lies 0.01 Å beyond the sheet's outer plane of atoms, in line with a site of Mo along the normal, with 3 S at 1.76 Å and 1 Mo at 2.07 Å. Of the host's atoms, these have drawn apart: Mo–S from 2.37 to 2.83 Å (×2) and Mo–S from 2.37 to 2.92 Å.", "largest_moments_μB": ["Mo 0.93", "Mo -0.13", "Mo -0.13", "S 0.05"], "Bader_charges_e": ["C -0.64"], "one_electron_levels_in_the_gap_eV": {"HSE06": ["0.15: up, filled, 55% on Mo, 38% on S, 7% on C", "1.00: up, filled, 63% on Mo, 35% on S", "1.22: up, filled, 63% on Mo, 35% on S", "0.07: down, filled, 48% on Mo, 42% on S, 10% on C", "1.61: down, filled, 63% on Mo, 34% on S", "2.36: down, empty, 57% on Mo, 41% on S"], "r²SCAN+rVV10 with spin–orbit coupling": ["0.12 (×2): filled", "1.07: filled", "1.21: filled", "1.50: filled", "1.78: empty"]}, "charge_correction_eV": 0.8, "nearest_atoms": ["C 0.00 0.00 1.49", "S 1.51 -0.90 1.68", "S -0.03 1.75 1.68", "S -1.53 -0.88 1.68", "Mo 0.08 0.05 -0.57", "Mo 3.06 -0.10 -0.09", "Mo 1.45 2.70 -0.09", "Mo -1.54 -2.67 -0.07", "Mo -3.08 0.00 -0.07", "Mo 1.52 -2.69 -0.07", "Mo -1.57 2.66 -0.07", "S 3.01 1.74 1.47", "S -0.01 -3.57 1.51", "S -3.10 1.77 1.51"], "next_states_found": [{"higher_by_eV": {"HSE06": 0.25}, "net_spin_μB": 3, "structure": "One C lies 0.07 Å beyond the sheet's outer plane of atoms, in line with a site of Mo along the normal, with 3 S at 1.74 and 1.77 (×2) Å and 1 Mo at 2.06 Å. Of the host's atoms, these have drawn apart: Mo–S from 2.37 to 2.86 Å."}]}], "lowest_neutral_shapes_of_the_search": [{"method": "r²SCAN+rVV10, roughly, in the small cell", "above_the_lowest_eV": 0.0, "net_spin_μB": 2, "structure": "One C lies 0.04 Å beyond the sheet's outer plane of atoms, in line with a site of Mo along the normal, with 3 S at 1.78 Å and 1 Mo at 2.06 Å. Of the host's atoms, these have drawn apart: Mo–S from 2.39 to 2.85 Å (×2) and Mo–S from 2.39 to 2.86 Å."}, {"method": "r²SCAN+rVV10, roughly, in the small cell", "above_the_lowest_eV": 0.31, "net_spin_μB": 0, "structure": "One C lies 0.20 Å beyond the sheet's outer plane of atoms, in line with a site of Mo along the normal, with 3 S at 1.73 and 1.81 (×2) Å and 1 Mo at 2.07 Å. Of the host's atoms, these have drawn apart: Mo–S from 2.39 to 2.98 Å."}, {"method": "r²SCAN+rVV10, roughly, in the small cell", "above_the_lowest_eV": 0.59, "net_spin_μB": 0, "structure": "One C lies 0.16 Å beyond the sheet's outer plane of atoms, with 1 S at 1.62 Å and 2 Mo at 2.18 and 2.45 Å. Of the host's atoms, these have drawn apart: Mo–S from 2.39 to 3.15 Å."}, {"method": "r²SCAN+rVV10, roughly, in the small cell", "above_the_lowest_eV": 0.69, "net_spin_μB": 0, "structure": "One C lies 0.93 Å beyond the sheet's outer plane of atoms, bridging two atoms, with 2 S at 1.73 Å and 1 Mo at 2.53 Å."}], "the_same_neutral_atoms_as_another_defect": {"lower_by_eV": {"HSE06": 1.95, "r²SCAN+rVV10": 2.17}, "method": "HSE06", "net_spin_μB": 2, "structure": "One S lies 1.30 Å outwards from a site of S, with 1 C at 1.62 Å. From it, that site's other neighbours are 3 Mo at 3.37 Å. One C lies 0.32 Å inwards from a site of S, with 1 S at 1.62 Å and 3 Mo at 2.17 Å."}, "run_times": ["r²SCAN+rVV10 single point in our DFT code (48 atoms): 12 s on 4 vCPUs (AMD EPYC).", "r²SCAN+rVV10 rough relaxations of the search, up to eight in turn, in our DFT code, 20 runs (49 atoms): 47 to 2,108 s each on 4 vCPUs (AMD EPYC 9755).", "relaxations with a learned potential, and not DFT (49 atoms): 8 s on one shared H100.", "r²SCAN+rVV10 single point in our DFT code, 7 runs (108 to 109 atoms): 25 to 115 s each on 16 vCPUs (AMD EPYC, AMD EPYC 9755, Intel Xeon 6975P-C, Intel Xeon Platinum 8488C).", "r²SCAN+rVV10 relaxation in our DFT code, 11 runs (109 atoms): 80 to 305 s each on 16 vCPUs (AMD EPYC 9755).", "HSE06 single point in our DFT code (108 atoms): 11 s on one H200.", "HSE06 relaxation in our DFT code, 14 runs (109 atoms): 14 to 32 s each on one H100.", "r²SCAN+rVV10 search for a lower electronic state in our DFT code, 6 runs (109 atoms): 222 to 518 s each on 16 vCPUs (AMD EPYC 9755, Intel Xeon 6975P-C).", "HSE06 search for a lower electronic state in our DFT code, 6 runs (109 atoms): 31 to 54 s each on one H100.", "screened hybrid single point in our DFT code (108 atoms): 22 s on one H200.", "screened hybrid single point with a search for a lower electronic state in our DFT code, 5 runs (109 atoms): 32 to 86 s each on one H100.", "rev-vdW-DF2 single point in our DFT code (108 atoms): 20 s on 16 vCPUs (AMD EPYC).", "rev-vdW-DF2 relaxation with a search for a lower electronic state in our DFT code, 5 runs (109 atoms): 68 to 273 s each on 16 vCPUs (AMD EPYC 9755, Intel Xeon 6975P-C).", "r²SCAN+rVV10 spin–orbit single point in our DFT code (108 atoms): 13 s on one H200.", "r²SCAN+rVV10 spin–orbit single point with a search for a lower electronic state in our DFT code, 5 runs (109 atoms): 16 to 30 s each on one H100."]}